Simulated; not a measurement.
{"formula": "Ba2Au5Ga", "space_group": "I4mm", "property": "Mössbauer parameters", "of": {"nucleus": "197Au"}, "method": {"name": "r²SCAN", "program": "dft", "known_error": "Those of linear gold(I) were 11 to 38% too small, and those of square-planar gold(III) up to 1.9 mm/s off, most of all where the measured one is near zero."}, "notes": ["Spin–orbit coupling is left out, which can move the gradients at and beside Au. In our tests it moved some heavy elements' by next to nothing, and Bi's in Bi₂Se₃ by over half.", "The line was fitted to shifts from −1.47 to +2.45 mm/s, so one outside that range may be further off."], "values": {"sites": {"Au1": {"isomer_shift_mm_per_s": null, "quadrupole_splitting_mm_per_s": -2.08, "Vzz_1e21_V_per_m2": -19.6, "asymmetry": 0, "Vzz_axis": "along c (towards a neighbouring Ga)"}, "Au2": {"isomer_shift_mm_per_s": null, "quadrupole_splitting_mm_per_s": -3.0, "Vzz_1e21_V_per_m2": -26.6, "asymmetry": 0.63, "Vzz_axis": "towards a neighbouring Ga"}}}, "structure": {"cell": {"a": 6.622, "c": 9.877}, "sites": [["Ba", "4b", 0, 0.5, 0], ["Au", "2a", 0, 0, 0.0751], ["Au", "8c", 0.2313, 0.2313, 0.2547], ["Ga", "2a", 0, 0, 0.8169]], "relaxed_in": "r²SCAN", "starting_structure": "a calculated one from the Alexandria database"}, "ground_state": {"method": "r²SCAN", "program": "dft", "energy_above_hull_meV_per_atom": 84, "magnetic_order": "none"}, "notes_on_the_results": {"notes": ["The parameters are for atoms at rest. Velocities are for the γ ray of 77.3 keV. The splitting has the sign of eQVzz, for the ground level's tabulated quadrupole moment Q of +547 mb (Stone, IAEA, INDC(NDS)-0833, 2021). A site's number counts its element's sites in the structure's order.", "At Au1 the isomer shift comes out as +4.90 mm/s.", "At Au2 the isomer shift comes out as +5.63 mm/s.", "By Löwdin's projections in the DFT code, Au1's d orbitals hold 9.68 electrons, and dxy + dx²−y² − (dxz + dyz)/2 − dz² is +0.04, with z along the axis of Vzz; Au2's d orbitals hold 9.72 electrons, and dxy + dx²−y² − (dxz + dyz)/2 − dz² is +0.05, with z along the axis of Vzz. These counts move charge from anions to cations, so they compare only between sites with like neighbours, and to about 0.03 electron. A positive imbalance makes Vzz more positive, but uneven p orbitals, which aren't counted, often outweigh it.", "The isomer shift is against a source in Pt, from the density at the nucleus by a straight line that is fitted to the measured shifts of 12 sites. It misses those by nearly a fifth of their range, so the shift isn't given as a value."]}, "run_times": {"this_property": ["r²SCAN single point with electric field gradients (8 atoms, 2,025 k-points): 2.4 min on 4 vCPUs (Intel Xeon).", "r²SCAN single point with electric field gradients on a coarser k-mesh as a check (8 atoms, 10×10×10 k-mesh): 54 s on 4 vCPUs (Intel Xeon).", "r²SCAN single point (8 atoms, 432 k-points): 35 s on 4 vCPUs (AMD EPYC).", "Together these used 15 vCPU-minutes."]}}